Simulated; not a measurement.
{"compound": "Lu(C8H17N2)3", "formula": "C24H51LuN6", "g_per_mol": 598.7, "ligands_with_charges_guessed_from_their_bond_lengths": {"C8H17N2": "CC[N-]C(C)=NC(C)(C)C, bound by 2 N in the start"}, "crystal": "This packing is hypothetical. The start is the measured structure of Gd(C8H17N2)3 (at 143 K, Michael Krasnopolski et al., 2013, doi:10.1021/ic301826s; COD 4331683), with its Gd replaced by Lu. A real crystal of the compound, if there is one, may pack or join in another way, which would probably make it less volatile. As it's used here, it's in P2_1/c and is made of molecules, with 4 C24H51LuN6 in a primitive cell.", "method": "Plane-wave PAW DFT in VASP 6.6.1, at 520 eV, without spin–orbit coupling. rev-vdW-DF2 relaxed the crystal, with its cell and in its starting symmetry unless a mode at Γ proved clearly unstable, and the free molecule. r²SCAN-D4, r²SCAN+rVV10 and, in all but the dearest crystals, PBE0-D4 are single points on those structures. The compound is taken to stay this crystal and to evaporate whole: melting, other crystal forms, the loss of a ligand and decomposition weren't calculated, so a value doesn't show that it can be sublimed. Each molecule is in a cube that keeps it over 9 Å from its images, with a dipole correction. The crystal's k-mesh is 2×1×1 for its energies, in a primitive cell of 9.5×15.2×19.2 Å, and repeats over at least 10.5 Å for its relaxation. PBE0's exact exchange is cut off at 7 Å in both phases. No larger or smaller molecule was tried in the vapour. Its vibrations weren't calculated, so it has no vapour pressure, and the crystal's stability is untested.", "known_errors": ["In a check against measurements, rev-vdW-DF2 met our marks for enthalpies and temperatures, but missed our mark for changes between like compounds. They're mostly halides, carbonyls, cyclopentadienyls and β-diketonates, with no amide or alkoxide. Some vibrations, single points and gases' shapes were redone after its first scores.", "On 69 measured crystals the enthalpy's mean error was 13% in rev-vdW-DF2, 13% in r²SCAN-D4, 19% in r²SCAN+rVV10 and 11% in PBE0-D4, with biases of +8%, +3%, +17% and +3%. Part of that is the measurements', as two of one compound differ by 13% on average, in the 39 that have several. In rev-vdW-DF2 the change between 92 like pairs was off by 14 kJ/mol (81% of its mean size), with the right sign in 40 of the 53 changes of 10 kJ/mol or more.", "On 29, the kelvins at which a measured pressure is reached were off by 8%, 12%, 8% and 12%, in that order of methods, and the pressures by a mean 1.0, 1.6, 1.0 and 1.7 powers of ten. For the 16 metal-organics, hypothetical packings included, log10 of the calculated pressure over the measured one averaged +1.2, +1.9, +0.1 and +2.4, and 9 M(acac)3's entropies of sublimation were 12 to 20% too high, which r²SCAN+rVV10's high enthalpies offset.", "Hypothetical packings were off by 24% in 25 enthalpies and 15% in 6 temperatures, in rev-vdW-DF2. The worst temperature, ZrBr4's, was off by -44%.", "A second DFT program, our DFT code, repeated 44 early crystals' static energies on the same structures. It differed by a mean 1.5% in r²SCAN+rVV10, but was always lower in rev-vdW-DF2: by 4 to 7% for compounds with carbon, and by up to 18% for halides.", "In small crystals, 680 eV (six tested) or finer grids (five) moved the static energies by 0.6% at most. Another 3 Å on the least vacuum and the mesh's least repeat (eleven) moved them by up to 0.3%, or 2% in SbI3. A larger cell for the vibrations moved six crystals' entropies by up to 1.6%, and their lowest optical modes by up to 7%, but in 39 whose first cell had forces of over 0.04 eV/Å it moved the entropy by up to 6%, and in 17 of those a low mode by 10 to 58%. ", "For a random 30 early molecules of over 35 atoms, a longer search of the gas's shapes, from another seed, gained at most 0.6 kJ/mol (0.3% of the static energy). "], "spin": {"net_unpaired_electrons": "0", "about": "No other spin of the crystal's own molecule was calculated. The 4f shell of Lu is held in the core, and isn't counted."}, "sublimation": [{"change": "Lu(C8H17N2)3, crystal → Lu(C8H17N2)3, gas", "static_energy_kJ_per_mol": {"rev-vdW-DF2": 149.4, "r²SCAN-D4": 131.6, "r²SCAN+rVV10": 158.0, "PBE0-D4": 118.3, "range": "39.7 kJ/mol, 28% of their mean size"}, "enthalpy_at_298_K_kJ_per_mol_guessed_as_2RT_less": {"rev-vdW-DF2": 144.4, "r²SCAN-D4": 126.6, "r²SCAN+rVV10": 153.1, "PBE0-D4": 113.4, "range": "39.7 kJ/mol, 30% of their mean size"}}], "parts_of_the_first_static_energy_kJ_per_mol": {"parting_the_rigid_molecules_in_rev-vdW-DF2": 160.5, "their_relaxing_in_the_gas_in_rev-vdW-DF2": -11.1, "the_D4_term_of_r²SCAN-D4": 96.7, "the_D4_term_of_PBE0-D4": 150.3}, "in_rev-vdW-DF2": {"mean_bonds_Å": {"relaxed_crystal": {"Lu–N": 2.313}, "gas": {"Lu–N": 2.302}}, "crystal": {"density_g_per_cm3": 1.441, "short_contacts_between_molecules_Å": {"H···H": 2.05, "C···H": 2.77, "N···H": 2.82}, "space_group": "P2_1/c", "hall_symbol": "-P 2ybc", "cell_Å_and_degrees": [9.544, 19.236, 16.553, 90.0, 114.802, 90.0], "fractional_sites": "Lu 0.2452 0.9006 0.2663; N 0.2468 0.8219 0.3713; N 0.2166 0.9324 0.1259; N 0.4353 0.9754 0.3529; N 0.3747 0.7944 0.2877; N 0.0265 0.8708 0.1396; N 0.1870 0.0051 0.3156; C 0.0999 0.8676 0.4499; C 0.4313 0.0066 0.1350; C 0.6859 0.9249 0.3802; C 0.6130 0.7279 0.3069; C 0.3456 0.6839 0.2033; C 0.4520 0.7908 0.1671; C 0.8879 0.7620 0.0649; C 0.7377 0.8725 0.0584; C 0.8741 0.8093 0.2007; C 0.9120 0.0137 0.2325; C 0.0682 0.1210 0.2590; C 0.0286 0.0627 0.3851; C 0.3602 0.7046 0.3974; C 0.0096 0.8933 0.9839; C 0.3983 0.0886 0.4120; C 0.1866 0.8058 0.4363; C 0.2959 0.9614 0.0756; C 0.6003 0.9879 0.3925; C 0.4461 0.7486 0.2445; C 0.8838 0.8300 0.1135; C 0.0551 0.0510 0.3006; C 0.3288 0.7741 0.3503; C 0.0818 0.8983 0.0844; C 0.3363 0.0227 0.3589; H 0.0490 0.8547 0.4967; H 0.0060 0.8833 0.3862; H 0.1774 0.9126 0.4762; H 0.5158 0.9761 0.1903; H 0.4910 0.0289 0.0965; H 0.3912 0.0494 0.1644; H 0.8112 0.9340 0.4109; H 0.6505 0.9137 0.3090; H 0.6603 0.8782 0.4103; H 0.6856 0.7747 0.3302; H 0.6633 0.6946 0.2716; H 0.6199 0.6992 0.3659; H 0.3456 0.6461 0.2530; H 0.3861 0.6566 0.1586; H 0.2257 0.7005 0.1633; H 0.5185 0.8391 0.1914; H 0.3344 0.8049 0.1192; H 0.5072 0.7601 0.1320; H 0.9003 0.7707 0.0026; H 0.7804 0.7322 0.0483; H 0.9854 0.7296 0.1086; H 0.7277 0.8853 0.9914; H 0.7375 0.9215 0.0927; H 0.6340 0.8429 0.0505; H 0.9796 0.7817 0.2449; H 0.7741 0.7752 0.1872; H 0.8611 0.8556 0.2360; H 0.9264 0.0028 0.1710; H 0.8075 0.0456 0.2159; H 0.8943 0.9638 0.2595; H 0.0878 0.1117 0.1989; H 0.1624 0.1537 0.3045; H 0.9606 0.1510 0.2400; H 0.0232 0.0124 0.4156; H 0.9181 0.0899 0.3682; H 0.1200 0.0939 0.4355; H 0.4092 0.7133 0.4699; H 0.2509 0.6762 0.3802; H 0.4390 0.6713 0.3826; H 0.9917 0.9457 0.9541; H 0.0896 0.8662 0.9621; H 0.8990 0.8660 0.9563; H 0.3120 0.1164 0.4270; H 0.4409 0.1241 0.3749; H 0.4972 0.0768 0.4756; H 0.1069 0.7603 0.4149; H 0.2800 0.7910 0.5014; H 0.2172 0.9930 0.0187; H 0.3402 0.9196 0.0458; H 0.6446 0.9995 0.4647; H 0.6298 0.0340 0.3623"}, "gas": {"Lu(C8H17N2)3": {"search": "The learned potential OrbMol-v2 relaxed 48 shaken starts, with any groups turned, and no other isomer tried. DFT relaxed the shape that it has in the crystal's start, and the potential's lowest. The second ended lower, by 3.2 kJ/mol.", "ligand_atoms_at_bonding_distance": "Lu has 6 N", "dipole_D": 0.44, "structure_Å": "Lu -0.019 0.076 -0.040; N -0.440 0.809 2.091; N 0.619 -1.471 -1.605; N 0.922 1.977 -0.881; N 1.555 -0.143 1.640; N -0.885 -2.087 -0.044; N -1.203 1.489 -1.423; C -2.573 1.994 2.106; C 2.010 -0.392 -3.301; C 2.013 3.729 0.472; C 3.903 0.471 2.267; C 2.958 -1.826 2.837; C 3.383 -1.174 0.481; C -0.851 -3.879 1.694; C -2.737 -3.775 -0.021; C -2.506 -2.030 1.726; C -3.201 0.207 -1.726; C -2.155 1.253 -3.719; C -3.344 2.674 -1.971; C 1.126 0.734 3.994; C 0.190 -3.896 -1.489; C -0.131 3.537 -2.494; C -1.388 1.509 2.934; C 1.544 -1.712 -2.694; C 2.086 2.825 -0.764; C 2.919 -0.642 1.849; C -1.710 -2.964 0.797; C -2.438 1.450 -2.216; C 0.771 0.446 2.551; C -0.054 -2.477 -1.021; C -0.162 2.318 -1.593; H -3.290 2.548 2.731; H -3.102 1.144 1.647; H -2.228 2.653 1.294; H 2.506 0.234 -2.544; H 2.716 -0.569 -4.126; H 1.151 0.178 -3.689; H 1.872 3.115 1.376; H 1.159 4.422 0.402; H 2.934 4.323 0.589; H 3.860 1.297 1.540; H 4.934 0.082 2.284; H 3.688 0.884 3.261; H 2.273 -2.616 2.491; H 2.660 -1.544 3.856; H 3.974 -2.250 2.890; H 4.408 -1.573 0.543; H 3.367 -0.369 -0.271; H 2.711 -1.975 0.135; H -0.247 -4.596 1.120; H -1.490 -4.455 2.384; H -0.164 -3.262 2.294; H -3.324 -3.093 -0.656; H -3.432 -4.299 0.654; H -2.275 -4.530 -0.672; H -1.821 -1.402 2.317; H -3.141 -2.611 2.413; H -3.155 -1.366 1.134; H -2.589 -0.700 -1.857; H -4.145 0.078 -2.279; H -3.442 0.305 -0.655; H -1.525 0.360 -3.861; H -1.636 2.111 -4.170; H -3.097 1.104 -4.272; H -3.538 2.783 -0.892; H -4.312 2.542 -2.482; H -2.905 3.614 -2.331; H 0.330 0.357 4.654; H 2.076 0.296 4.306; H 1.179 1.825 4.151; H -0.157 -4.007 -2.530; H 1.272 -4.103 -1.492; H -0.308 -4.651 -0.879; H -1.083 3.721 -2.995; H 0.649 3.417 -3.263; H 0.127 4.432 -1.907; H -1.762 0.856 3.753; H -0.920 2.383 3.432; H 1.077 -2.326 -3.491; H 2.435 -2.284 -2.353; H 2.258 3.442 -1.667; H 2.974 2.172 -0.671"}}}, "run_times": ["r²SCAN single point on a molecule, to choose its spin, in VASP (82 atoms): 110 s on 32 vCPUs (AMD EPYC).", "rev-vdW-DF2 relaxation of a crystal and its cell in VASP (328 atoms): 5,334 s on 32 vCPUs (AMD EPYC).", "single points on a crystal, up to r²SCAN+rVV10, in VASP (328 atoms): 1,933 s on 32 vCPUs (AMD EPYC).", "single points on a crystal, up to PBE0, in VASP (328 atoms): 3,926 s on 32 vCPUs (Intel Xeon).", "rev-vdW-DF2 single point on a molecule in its crystal's shape, in VASP (82 atoms): 158 s on 32 vCPUs (AMD EPYC).", "a search of a molecule's shapes, with the learned potential OrbMol-v2 (82 atoms): 830 s on 8 vCPUs (AMD EPYC).", "rev-vdW-DF2 relaxation of a molecule in VASP, 2 runs (82 atoms): 1,585 to 2,242 s each on 32 vCPUs (AMD EPYC, Intel Xeon).", "single points on a molecule, up to r²SCAN+rVV10, in VASP (82 atoms): 954 s on 32 vCPUs (AMD EPYC).", "single points on a molecule, up to PBE0, in VASP (82 atoms): 2,908 s on 32 vCPUs (AMD EPYC)."]}